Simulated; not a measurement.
{"material": "amorphous Zn₆₁Sn₃₉ oxide", "family": "amorphous oxide semiconductors", "design": {"base": "Zn", "second": "Sn", "second_percent": 39, "third": null, "third_percent": 0, "fourth": null, "fourth_percent": 0}, "nominal_atomic_percent": {"O": 58.16, "Sn": 16.32, "Zn": 25.52}, "method": "The learned potential PET-MAD-S 1.6 cooled 6 melts of about 98 atoms (starting temperature 3100 to 3700 K) at 68 to 81 K/ps, with its pressure corrected to DFT's, to 45% of their starting temperature, and then to 300 K in a few ps. r²SCAN+rVV10 then relaxed each glass's atoms and volume at 0 K. Springs kept the hot anions from pairing. So fast a quench leaves more disorder than a real glass has, and the composition may really crystallise or unmix. VASP then calculated the cells in r²SCAN+rVV10 at one k-point, without spin. A cell counts as relaxed if no force is over 0.15 eV/Å. A learned potential proposes how the ions follow a strain or a field, and directions in which it slides are pinned. That can leave one cell's modulus a fifth too high. The moduli are Voigt's averages, an upper bound. Neighbours are counted within 1.32 times the cation's usual distance to its three nearest anions, and their means are over the cations. The mean bond length averages each kind of bond's median. The formation energy is from the elements' crystals and molecules, whose runs had their own cutoff and k-meshes, with no correction. The electrons' responses are plain r²SCAN's. ε∞ is from our DFT code, by perturbation theory on a 3×3×3 mesh, with the cells as VASP had relaxed them. The ions' part of κ is VASP's, with Born charges from a finite field at one k-point. The spectrum is VASP's, of independent electrons on a 3×3×3 mesh, with the empty bands raised by HSE06's shift. Tauc's line is fitted where α is 30,000 to 200,000 per cm, and no gap is given where it ends well below the cells' lowest transitions. The index is at 633 nm, from our DFT code's ε∞, with that spectrum's dispersion.", "check_against_measurements": {"summary": "Against measurements on dense films and bulk glasses of oxides and oxynitrides, this method's mean error, and its root-mean-square error in a change, were: density 1% low and 5% (45 cases); Young's modulus 18% low and 21% (29 cases); index 1% high and 3% (34 cases); dielectric constant κ 3% low and 37% (76 cases); Tauc gap 13% low and 23% (31 cases, and 1 with no value). Over amorphous materials of all sorts, they were 1% high and 2% for 50 bond lengths, and 1% high and 13% for 53 coordination numbers. No formation energy or thermal conductivity was compared. Those cases had ε∞ from VASP's finite field at one k-point, so the index and κ with our DFT code's ε∞ haven't been compared with measurements.", "properties": {"density": {"bar": "met", "least_change_taken_as_resolved": "12%"}, "Young's modulus": {"bar": "missed, with an error in a change of 21% (23% among films), against a bar of 11% and 64% for predicting no change", "least_change_taken_as_resolved": "26%"}, "refractive index": {"bar": "missed, with an error in a change of 4.1% among films, against a bar of 3.5% and 19% for predicting no change", "least_change_taken_as_resolved": "7%"}, "dielectric constant κ": {"bar": "missed, with an error in a change of 37% (45% among films), against a bar of 15% and 90% for predicting no change", "least_change_taken_as_resolved": "57%"}, "mean bond length": {"bar": "missed, with an error in a change of 2.7% among films, against a bar of 2% and 22% for predicting no change", "least_change_taken_as_resolved": "4%"}, "mean coordination number": {"bar": "missed, with an error in a change of 13% (15% among films), against a bar of 10% and 69% for predicting no change", "least_change_taken_as_resolved": "17%"}}}, "density_g_per_cm3": {"mean": 6.142, "standard_error": 0.052, "cells": 6}, "youngs_modulus_gpa": {"mean": 111.311, "standard_error": 3.335, "cells": 6}, "refractive_index": {"mean": 2.131, "standard_error": 0.01, "cells": 4}, "static_dielectric_constant": {"mean": 14.174, "standard_error": 0.317, "cells": 4}, "mean_coordination": {"mean": 4.907, "standard_error": 0.04, "cells": 6}, "mean_bond_length_angstrom": {"mean": 2.027, "standard_error": 0.003, "cells": 6}, "formation_energy_ev_per_atom": {"mean": -1.666, "standard_error": 0.006, "cells": 6}, "reuss_lower_bound_on_youngs_modulus_gpa": 105.683, "neighbours": {"O": {"Sn": {"number": 1.608, "median_distance_angstrom": 2.059}, "Zn": {"number": 1.921, "median_distance_angstrom": 2.0}}, "Sn": {"O": {"number": 5.729, "median_distance_angstrom": 2.059}}, "Zn": {"O": {"number": 4.38, "median_distance_angstrom": 2.0}}}, "notes_on_the_results": {"remarks": ["HSE06's highest filled and lowest empty levels at Γ, which may be a defect's, lie 2.49, 1.94, 2.26, 2.29 eV apart in the cells. It puts the six levels on each side of the gap 1.21 eV further apart, on average, than r²SCAN does.", "No Tauc gap is given, since the fitted line ends below the cells' lowest transitions.", "The cells' own indices are 2.125, 2.158, 2.111, 2.130, and those cells' mean density is 6.124 g/cm³."]}, "run_times": ["r²SCAN response to a field in our DFT code, 4 runs (98 atoms): 26 to 34 s each on one H100."]}